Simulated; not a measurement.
{"title": "HCl adding across the Si–N back bond (to *NH) of (*N)₂(*NH)SiF, on β-Si₃N₄(0001) with 6.0 OH and 6.0 NH per nm²", "sort": "addition across a back bond", "process": "chemical etching, by neutral molecules or atoms in a vacuum, with no ions, light or solvent", "equation": "(*N)₂(*NH)SiF + HCl(g) → (*N)₂SiClF···*NH₂", "notation": "A star marks an atom that is bound to the rest of the solid, a dot a dangling bond, and (g) one molecule or atom in the gas.", "surface": "β-Si₃N₄(0001) with 6.0 OH and 6.0 NH per nm². On the reacting Si atom, F took the place of OH.", "molecules": ["HCl, hydrogen chloride"], "series": [{"series": "A molecule breaks one of a surface atom's bonds (the proton's relay: none; the surface: β-Si₃N₄(0001) with 6.0 OH and 6.0 NH per nm²; the site: 1; the bond: to *NH (a back bond); the atom's end groups: F; the atom's bonds to the solid: 3)", "what_changes": "the etchant", "here": "HCl"}, {"series": "A molecule breaks one of a surface atom's bonds (the etchant: HCl; the proton's relay: none; the surface: β-Si₃N₄(0001) with 6.0 OH and 6.0 NH per nm²; the site: 1; the atom's end groups: F; the atom's bonds to the solid: 3; the kind of bond: one to the solid)", "what_changes": "the bond", "here": "to *NH (a back bond)"}, {"series": "A molecule breaks one of a surface atom's bonds (the etchant: HCl; the proton's relay: none; the surface: β-Si₃N₄(0001) with 6.0 OH and 6.0 NH per nm²; the site: 1; the bond: to *NH (a back bond); the atom's bonds to the solid: 3)", "what_changes": "the atom's end groups", "here": "F"}, {"series": "A molecule breaks one of a surface atom's bonds (the etchant: HCl; the proton's relay: none; the atom's end groups: F; the atom's bonds to the solid: 3; the kind of bond: one to the solid)", "what_changes": "the surface and its site, and where an atom has unlike bonds the one that breaks", "here": "β-Si₃N₄(0001) with 6.0 OH and 6.0 NH per nm²; site 1; (*N)₂(*NH)SiF; bond to *NH (a back bond)"}, {"series": "A molecule breaks one of a surface atom's bonds (the etchant: HCl; the proton's relay: none; the surface: β-Si₃N₄(0001) with 6.0 OH and 6.0 NH per nm²; the site: 1; the atom's end groups at first: F; the kind of bond: one to the solid; the earlier steps' gas: HF)", "what_changes": "the number of earlier steps on that atom, and where an atom has unlike bonds the one that breaks", "here": "0, (*N)₂(*NH)SiF, bond to *NH (a back bond)"}], "method": {"slab": "The slab was cut from the bulk crystal, with five atomic planes. Its lowest layers are held at the bulk's places, and their cut bonds are capped with H. Its top was annealed with the learned potential PET-MAD-S 1.6, and r²SCAN+rVV10 then chose among several forms. For this record DFT relaxed all but the 60 held atoms of the slab's 149 (Si₄₅N₆₀H₃₅O₈F), in a periodic cell of 13.16 by 13.16 Å at 120° (1.50 nm²) that is 25 Å high. The cell's sides and the held atoms' places were set beforehand, with our DFT code, another plane-wave PAW code.", "dft": "Plane-wave PAW DFT in VASP 6.6.1, with a cutoff of 500 eV, the Γ point alone, Gaussian smearing of 0.01 eV and a dipole correction. Each gas is one molecule in a box, at the same cutoff. The PAW datasets are VASP's Cl_h, F_GW_new, H_GW, N_GW_new, O_GW_new and Si, whose projectors are applied in real space on slabs. Structures were converged on r²SCAN+rVV10's own forces, to 0.03 eV/Å unless a doubt says otherwise, by our optimiser, in which a learned potential only chooses the next point. Each energy is then a single point from a fresh start, with its total moment held at a whole number. Where a closed shell on a slab had orbitals that polarise easily, or a narrow gap, a start with opposed moments was tried too, and a triplet if that won, if the gap was narrow or, in r²SCAN+rVV10, if one atom had filled and empty levels close together. A molecule with a small gap was tried at other total moments. Other methods began from r²SCAN+rVV10's moments, and on a slab kept an open shell's total. The lowest state is given, and that search can miss a lower one. The values in HSE06-D3(BJ), rev-vdW-DF2 and RPBE are such single points on r²SCAN+rVV10's structures, and not those methods' own minima or saddles. RPBE has no dispersion term, so can put a state that dispersion binds, as it does a large adsorbed molecule, far too high. Short launches in RPBE start each run, seed its spins, and print the charges of r²SCAN+rVV10's orbitals, which they then hold still. Their energies and forces, of which VASP can warn, aren't used. HSE06's exact exchange is on VASP's coarser grid (PRECFOCK = Fast), which by an estimate puts about 1% of such cases off by 0.02 to 0.05 eV, or over 10% of a small value.", "search": "Paths were searched with the potential PET-MAD (PET-MAD-S 1.6, learned from r²SCAN without spin), with D3(BJ) added. From 1 choice of reacting atoms it relaxed 151 poses with the bonds half made, tried to climb from 2 of them to saddles, and drove the bonds from 16 other starts, and found 16 paths, repeats included. 3 of the lowest paths were then tried in DFT. The record gives one that runs downhill from the gas if there is one, and otherwise the lowest, preferring those without side reactions. Each saddle has a negative curvature in DFT, and was followed down on both sides. A lower path, or another reaction altogether, may exist. Any barrier between the gas and the path's start wasn't searched for in DFT. Beside those counts, a second search from 21 new starts, with another learned potential, offered DFT one further path. The path that is given came from it. The lowest product was also sought by a second search, from new starts. Adsorbed forms were then sought again, by 114 relaxations on PET-MAD, this time also keeping those in which a proton passes to a base. DFT relaxed 1 of the new forms, which gave the adsorbed complex.", "clusters": "A value “on a cluster” is the slab's in HSE06-D3(BJ), plus the named method's less HSE06-D3(BJ)'s on H9ClFN3Si2, which is cut from each structure around the reacting atoms, with H on its 7 cut bonds. A gas is its own cluster. Those runs are PySCF's, all-electron and scalar-relativistic (X2C), with density fitting and no counterpoise correction. The functionals are in x2c-TZVPPall with added diffuse functions, and the VV10 and rVV10 terms are evaluated on densities that were converged without them. CCSD(T) is on restricted Hartree–Fock orbitals in x2c-TZVPPall, with a frozen core, and without the empty natural orbitals that MP2 and HSE06 hardly fill. MP2 adds those orbitals and the step to x2c-QZVPPall with diffuse functions, without extrapolating. Whatever the cluster leaves out, such as most of a molecule's binding by dispersion, stays the hybrid's. As a test of the cut, the change from r²SCAN+rVV10 to HSE06-D3(BJ) in the barrier differs by 0.01 eV between cluster and slab, or 0% of that value. In six steps of deposition, ωB97M-V's values on a cluster lay a mean 0.07 eV (6%) from its values on the whole slab in our DFT code, mostly binding more, and 0.19 eV (25%) for one adsorption.", "zero_point_terms": "They are harmonic, from the vibrations of 10 atoms at and around the reacting bonds, with all the others held. DFT's are from central differences of 0.03 Å, which soften the turning of an X–H, so that a free H₂'s or HF's reads up to about 200i cm⁻¹. "}, "known_errors": ["Where 17 saddles from the same search were set against experiments, mostly for small molecules on silicon and metals, r²SCAN+rVV10's energy from the gas was off by 0.38 eV on average (70% of their mean size), and too low in 16. Against seven measured activation energies of eliminations from silanes, halodisilanes and germanes in the gas, r²SCAN+rVV10 with zero-point terms was off by 0.18 eV on average (8%), and missed our mark on the changes between like reactions (0.28 eV off, or about 100% of their mean size). On those molecules ωB97M-V (7%) and CCSD(T) (5%) met our marks. The highest step of one atom's removal didn't predict the measured activation energies of eight whole etches of Si and SiO₂, and missed our mark. Three of those, all by halogens or their atoms, had a stage for which no path to a stable product was found, and the other five were off by 0.8 eV on average (about 80%). These checks, and any counts of repeated searches, are from calculations in our DFT code, another code. The quickest 26 of 28 steps that were searched afresh in both codes had the same sort of outcome, though in one a search found only a part of the path. Their r²SCAN+rVV10 barriers and other energies differed by a mean 0.018 eV (under 2%), and by at most 0.05 eV but for two reaction energies (0.13 and 0.28 eV), whose searches probably found different products. The other 2 weren't compared.", "In a random 44 steps with a whole barrier, a harder search from another seed moved that by a mean 0.04 eV (3%), and lowered no highest saddle by over 0.05 eV, but in two it found only a barrier 0.3 or 0.5 eV (5 or 48%) higher. Of eight with a partial or stray path, it lowered one by 1.05 eV (75% of those barriers' mean). Of 11 with no barrier, it gave a saddle in one. ", "Energies are electronic ones, extrapolated to no smearing, with no zero-point, thermal or entropy terms and no spin–orbit coupling. They hold for this slab and coverage, and the slab's size wasn't varied for this case.", "A lower adsorbed form may still lie nearby. "], "reacting_bonds": {"mechanism_searched": "The reacting Si atom gains Cl, and its N gains H. The learned potential found no product in which those two stay apart, so they may keep a dative bond (···).", "site_and_mechanism": "directly", "bonds_to_form": ["Si85–Cl150", "N99–H151"], "bonds_to_break": ["Cl150–H151"], "bonds_free_to_break_or_stay": ["Si85–N99"]}, "outcome": "Two saddles were found on the path.", "values": [{"quantity": "barrier", "definition": "The energy of saddle 2 less that of the adsorbed complex. It's the path's largest rise from a minimum to a later saddle. The path itself starts 0.11 eV above the latter, and no barrier between those two was calculated.", "eV": {"r²SCAN+rVV10": 1.17, "CCSD(T) on a cluster": 1.36, "HSE06-D3(BJ)": 1.2, "rev-vdW-DF2": 1.13, "RPBE": 1.5, "ωB97M-V on a cluster": 1.26}, "agreement": "The slab's 3 methods with dispersion span 0.07 eV, or 6% of r²SCAN+rVV10's value.", "zero_point_term_to_add_eV": {"r²SCAN+rVV10": 0.1}}, {"quantity": "saddle's energy from the gas", "definition": "The energy of saddle 2 less that of the reactants apart. It's negative where the saddle lies below the gas's level.", "eV": {"r²SCAN+rVV10": 0.79, "CCSD(T) on a cluster": 1.0, "HSE06-D3(BJ)": 0.84, "rev-vdW-DF2": 0.79, "RPBE": 1.46, "ωB97M-V on a cluster": 0.9}, "agreement": "The slab's 3 methods with dispersion agree on the sign, and span 0.05 eV, or 6% of r²SCAN+rVV10's value. RPBE, without dispersion, has the same sign as r²SCAN+rVV10.", "zero_point_term_to_add_eV": {"r²SCAN+rVV10": 0.15}}, {"quantity": "reverse barrier", "definition": "The energy of saddle 1 less that of intermediate 1. It's the largest such rise on the way back from the path's end.", "eV": {"r²SCAN+rVV10": 0.28, "CCSD(T) on a cluster": 0.33, "HSE06-D3(BJ)": 0.31, "rev-vdW-DF2": 0.26, "RPBE": 0.34, "ωB97M-V on a cluster": 0.39}, "agreement": "The slab's 3 methods with dispersion span 0.05 eV, or 18% of r²SCAN+rVV10's value.", "zero_point_term_to_add_eV": {"r²SCAN+rVV10": -0.14}}, {"quantity": "adsorption energy", "definition": "The energy of the adsorbed complex less that of the reactants apart. It's negative where the gas binds, before it reacts. Only places near the reacting sites were searched.", "eV": {"r²SCAN+rVV10": -0.38, "CCSD(T) on a cluster": -0.35, "HSE06-D3(BJ)": -0.36, "rev-vdW-DF2": -0.34, "RPBE": -0.04, "ωB97M-V on a cluster": -0.36}, "agreement": "The slab's 3 methods with dispersion agree on the sign, and span 0.04 eV, or 11% of r²SCAN+rVV10's value. RPBE, without dispersion, has the same sign as r²SCAN+rVV10.", "zero_point_term_to_add_eV": {"r²SCAN+rVV10": 0.05}}, {"quantity": "reaction energy", "definition": "The energy of the path's end less that of the reactants apart. It's negative where the step releases energy. The product is the minimum in which this path ends, and may not be the lowest.", "eV": {"r²SCAN+rVV10": 0.78, "CCSD(T) on a cluster": 0.98, "HSE06-D3(BJ)": 0.83, "rev-vdW-DF2": 0.79, "RPBE": 1.45, "ωB97M-V on a cluster": 0.89}, "agreement": "The slab's 3 methods with dispersion agree on the sign, and span 0.05 eV, or 6% of r²SCAN+rVV10's value. RPBE, without dispersion, has the same sign as r²SCAN+rVV10.", "zero_point_term_to_add_eV": {"r²SCAN+rVV10": 0.16}}], "rate_constants": {"about": "log₁₀ of rates in s⁻¹ over one saddle at one site, by harmonic transition-state theory. Each takes its method's energies, and r²SCAN+rVV10's quantum vibrations of the atoms that the zero-point terms cover, with those under 50 cm⁻¹ raised to that. The spread is that of the methods with dispersion. It isn't the whole error, since tunnelling, other paths, anharmonic motion and the other atoms' entropy are left out. None is given where a barrier is too low for the theory, or from a molecule that the method binds by under 3kT. They haven't been checked against measurements, and aren't rates of growth or etching.", "tables": [{"of": "From the gas over saddle 2. It's for a free site and an ideal gas at 1 Torr, and holds while adsorbed molecules mostly desorb again. None is given where they would mostly fill the site.", "rates": [{"celsius": 25, "log10_per_second": {"r²SCAN+rVV10": -13.7, "CCSD(T) on a cluster": -17.3, "HSE06-D3(BJ)": -14.6, "rev-vdW-DF2": -13.8, "RPBE": -25.1, "ωB97M-V on a cluster": -15.6}, "spread_in_decades": 3.6}, {"celsius": 250, "log10_per_second": {"r²SCAN+rVV10": -7.0, "CCSD(T) on a cluster": -9.1, "HSE06-D3(BJ)": -7.5, "rev-vdW-DF2": -7.1, "RPBE": -13.5, "ωB97M-V on a cluster": -8.1}, "spread_in_decades": 2.1}, {"celsius": 600, "log10_per_second": {"r²SCAN+rVV10": -3.4, "CCSD(T) on a cluster": -4.6, "HSE06-D3(BJ)": -3.7, "rev-vdW-DF2": -3.4, "RPBE": -7.3, "ωB97M-V on a cluster": -4.1}, "spread_in_decades": 1.2}]}, {"of": "From the adsorbed complex over saddle 2. The molecule can desorb instead, so this doesn't rank gases by how readily they react.", "rates": [{"celsius": 25, "log10_per_second": {"r²SCAN+rVV10": -9.6, "CCSD(T) on a cluster": -12.8, "HSE06-D3(BJ)": -10.2, "rev-vdW-DF2": -9.0, "RPBE": null, "ωB97M-V on a cluster": -11.2}, "spread_in_decades": 3.8}, {"celsius": 250, "log10_per_second": {"r²SCAN+rVV10": -0.5, "CCSD(T) on a cluster": -2.3, "HSE06-D3(BJ)": -0.8, "rev-vdW-DF2": -0.1, "RPBE": null, "ωB97M-V on a cluster": -1.3}, "spread_in_decades": 2.2}, {"celsius": 600, "log10_per_second": {"r²SCAN+rVV10": 4.4, "CCSD(T) on a cluster": 3.3, "HSE06-D3(BJ)": 4.2, "rev-vdW-DF2": 4.6, "RPBE": null, "ωB97M-V on a cluster": 3.8}, "spread_in_decades": 1.3}]}, {"of": "Backwards from intermediate 1 over saddle 1.", "rates": [{"celsius": 25, "log10_per_second": {"r²SCAN+rVV10": 10.2, "CCSD(T) on a cluster": 9.3, "HSE06-D3(BJ)": 9.7, "rev-vdW-DF2": 10.5, "RPBE": 9.2, "ωB97M-V on a cluster": 8.2}, "spread_in_decades": 2.3}, {"celsius": 250, "log10_per_second": {"r²SCAN+rVV10": 11.3, "CCSD(T) on a cluster": 10.8, "HSE06-D3(BJ)": 11.0, "rev-vdW-DF2": 11.5, "RPBE": 10.8, "ωB97M-V on a cluster": 10.2}, "spread_in_decades": 1.3}, {"celsius": 600, "log10_per_second": {"r²SCAN+rVV10": 12.0, "CCSD(T) on a cluster": 11.7, "HSE06-D3(BJ)": 11.9, "rev-vdW-DF2": 12.2, "RPBE": 11.7, "ωB97M-V on a cluster": 11.4}, "spread_in_decades": 0.8}]}]}, "notes": ["A separate search over sites and conformers found no product of this equation alone that lies more than 0.05 eV below this path's."], "states": {"about": "All of these are r²SCAN+rVV10's, unless a key names another method. An atom's number is its place in the cell, and a bonded neighbour is any atom within about 1.3 times the sum of the covalent radii, which at a saddle can be a mere contact. Energies count from the surface before the step, with any arriving gas far away. An imaginary wavenumber is from DFT's curvature along a direction that the optimiser's model gave, so its size is roughly a lower limit. Stiff vibrations are the harmonic ones above 1300 cm⁻¹, of the atoms around the reacting bonds alone. A slab's gap and edges are those of the whole thin slab at its k-points, surface states and underside included, so they aren't the material's own. Where a molecule has no bound empty level, its LUMO is a state of its box. The dipole is the whole cell's, and is positive where its positive end is on top. Bader's charges are from VASP's smooth valence density, in basins that critic2 found, and in tests lay up to 0.23 e from those of our DFT code (about 6% of Si's, and 10% of H's). ", "in_order": [{"state": "the surface before the step", "is": "a minimum", "lengths_Å": {"Si85–N99": 1.71}, "stiff_vibrations_per_cm": [3399, 3550], "bonded_neighbours_Å": {"Si85": "F149 1.60, N99 1.71, N94 1.71, N79 1.72", "N99": "H132 1.02, Si85 1.71, Si72 1.73"}, "bader_charges_e": {"Si85": 3.15, "N99": -2.0}, "gap_eV": {"r²SCAN+rVV10": 4.62, "HSE06-D3(BJ)": 4.99}, "band_edges_from_the_vacuum_eV": {"r²SCAN+rVV10": {"highest_filled": -6.56, "lowest_empty": -1.94}, "HSE06-D3(BJ)": {"highest_filled": -7.22, "lowest_empty": -2.22}}, "dipole_e_Å": -1.18, "angles_deg": {"Si85–N99–Si72": 125}}, {"state": "the arriving gas", "is": "a molecule of HCl", "lengths_Å": {"Cl150–H151": 1.28}, "stiff_vibrations_per_cm": [2979], "bonded_neighbours_Å": {"Cl150": "H151 1.28", "H151": "Cl150 1.28"}, "bader_charges_e": {"Cl150": -0.3, "H151": 0.3}, "homo_lumo_gap_eV": {"r²SCAN+rVV10": 7.79, "HSE06-D3(BJ)": 8.3}}, {"state": "the adsorbed complex", "is": "a minimum off the path, the lowest that was found with the gas whole, which may lie at another site", "energy_eV": -0.38, "lengths_Å": {"Cl150–H151": 1.32, "H151–O138": 1.7, "Cl150–H135": 2.36}, "stiff_vibrations_per_cm": [2344, 3364, 3628], "bonded_neighbours_Å": {"H135": "O133 0.97", "O138": "H141 0.98, Si89 1.66", "Cl150": "H151 1.32", "H151": "Cl150 1.32"}, "bader_charges_e": {"H135": 0.66, "O138": -1.48, "Cl150": -0.42, "H151": 0.4, "sum over the atoms from the gas": -0.02}, "gap_eV": {"r²SCAN+rVV10": 4.63, "HSE06-D3(BJ)": 5.02}, "dipole_e_Å": -1.12}, {"state": "the path's start", "is": "a minimum", "energy_eV": -0.27, "lengths_Å": {"Si85–Cl150": 4.16, "N99–H151": 3.29, "Cl150–H151": 1.29, "Si85–N99": 1.69}, "stiff_vibrations_per_cm": [2801, 3478, 3600], "bonded_neighbours_Å": {"Si85": "F149 1.62, N99 1.69, N94 1.70, N79 1.71", "N99": "H132 1.02, Si85 1.69, Si72 1.72", "Cl150": "H151 1.29", "H151": "Cl150 1.29"}, "bader_charges_e": {"Si85": 3.15, "N99": -2.01, "Cl150": -0.34, "H151": 0.37, "sum over the atoms from the gas": 0.02}, "gap_eV": {"r²SCAN+rVV10": 4.63, "HSE06-D3(BJ)": 5.0}, "dipole_e_Å": -1.1}, {"state": "saddle 1", "is": "a saddle", "energy_eV": 0.21, "lengths_Å": {"Si85–Cl150": 3.47, "N99–H151": 1.41, "Cl150–H151": 1.54, "Si85–N99": 1.76}, "angles_deg": {"H151–Cl150–Si85": 34, "N99–Si85–Cl150": 58, "Cl150–H151–N99": 165, "Si85–N99–H151": 95}, "imaginary_wavenumber_per_cm": 811, "stiff_vibrations_per_cm": [1305, 3331, 3455], "bonded_neighbours_Å": {"Si85": "F149 1.59, N94 1.69, N79 1.70, N99 1.76", "N99": "H132 1.03, Si85 1.76, Si72 1.82", "Cl150": "H151 1.54", "H151": "Cl150 1.54"}, "bader_charges_e": {"Si85": 3.14, "N99": -1.88, "Cl150": -0.56, "H151": 0.43, "sum over the atoms from the gas": -0.13}, "gap_eV": {"r²SCAN+rVV10": 4.62, "HSE06-D3(BJ)": 5.03}, "dipole_e_Å": -1.24}, {"state": "intermediate 1", "is": "a minimum", "energy_eV": -0.07, "lengths_Å": {"Si85–Cl150": 3.88, "N99–H151": 1.04, "Cl150–H151": 2.45, "Si85–N99": 1.81}, "stiff_vibrations_per_cm": [1553, 2910, 3087, 3262], "bonded_neighbours_Å": {"Si85": "F149 1.58, N94 1.68, N79 1.70, N99 1.81", "N99": "H132 1.03, H151 1.04, Si85 1.81, Si72 1.86", "Cl150": "none", "H151": "N99 1.04"}, "bader_charges_e": {"Si85": 3.14, "N99": -1.82, "Cl150": -0.74, "H151": 0.52, "sum over the atoms from the gas": -0.21}, "gap_eV": {"r²SCAN+rVV10": 4.51, "HSE06-D3(BJ)": 4.85}, "dipole_e_Å": -1.67}, {"state": "saddle 2", "is": "a saddle", "energy_eV": 0.79, "lengths_Å": {"Si85–Cl150": 2.41, "N99–H151": 1.03, "Cl150–H151": 2.2, "Si85–N99": 1.89}, "angles_deg": {"H151–Cl150–Si85": 61, "N99–Si85–Cl150": 78, "Cl150–H151–N99": 111, "Si85–N99–H151": 103}, "stiff_vibrations_per_cm": [1597, 3200, 3293, 3664], "bonded_neighbours_Å": {"Si85": "F149 1.64, N94 1.74, N79 1.77, N99 1.89, Cl150 2.41", "N99": "H151 1.03, H132 1.03, Si72 1.78, Si85 1.89", "Cl150": "Si85 2.41", "H151": "N99 1.03"}, "bader_charges_e": {"Si85": 3.08, "N99": -1.81, "Cl150": -0.72, "H151": 0.51, "sum over the atoms from the gas": -0.22}, "gap_eV": {"r²SCAN+rVV10": 4.63, "HSE06-D3(BJ)": 5.0}, "dipole_e_Å": -1.26}, {"state": "the path's end", "is": "a minimum", "energy_eV": 0.78, "lengths_Å": {"Si85–Cl150": 2.33, "N99–H151": 1.03, "Cl150–H151": 2.24, "Si85–N99": 1.89}, "stiff_vibrations_per_cm": [1597, 3206, 3278, 3602], "bonded_neighbours_Å": {"Si85": "F149 1.65, N94 1.74, N79 1.79, N99 1.89, Cl150 2.33", "N99": "H151 1.03, H132 1.03, Si72 1.77, Si85 1.89", "Cl150": "Si85 2.33", "H151": "N99 1.03"}, "bader_charges_e": {"Si85": 3.09, "N99": -1.81, "Cl150": -0.73, "H151": 0.51, "sum over the atoms from the gas": -0.22}, "gap_eV": {"r²SCAN+rVV10": 4.63, "HSE06-D3(BJ)": 5.0}, "dipole_e_Å": -1.26}]}, "structures": {"about": "Positions in Å of the reacting groups and the atoms that hold them, with the vacuum along +z. The minima and saddles are r²SCAN+rVV10's. The slab is periodic in its plane, so two bonded atoms may be printed a cell apart.", "the path's start": "Si72 -1.16 2.39 11.57; N79 1.98 1.39 11.53; Si85 1.54 2.25 12.95; N94 2.20 3.81 13.14; N99 -0.14 2.38 12.96; H132 -0.53 2.92 13.72; F149 2.08 1.42 14.24; Cl150 0.04 0.29 16.30; H151 1.00 0.64 15.50", "saddle 1": "Si72 -1.16 2.36 11.60; N79 1.99 1.39 11.51; Si85 1.65 2.25 12.95; N94 2.20 3.84 13.11; N99 -0.10 2.25 13.08; H132 -0.41 2.99 13.71; F149 2.30 1.44 14.16; Cl150 -0.03 0.44 15.38; H151 -0.15 1.25 14.07", "saddle 2": "Si72 -1.21 2.44 11.48; N79 1.89 1.36 11.60; Si85 1.62 2.07 13.20; N94 2.19 3.72 13.20; N99 -0.20 2.48 12.95; H132 -0.38 3.34 13.49; F149 2.85 1.29 13.96; Cl150 0.63 1.18 15.21; H151 -0.68 1.80 13.55", "the path's end": "Si72 -1.21 2.44 11.48; N79 1.89 1.36 11.61; Si85 1.63 2.08 13.23; N94 2.20 3.72 13.20; N99 -0.21 2.47 12.94; H132 -0.39 3.33 13.49; F149 2.87 1.25 13.93; Cl150 0.71 1.43 15.27; H151 -0.69 1.79 13.55"}, "notes_on_the_results": {"doubts": ["The crystal's own narrow channels run straight through the slab, to its held back. Its lowest empty level lies at its back."]}, "run_times": ["search for the lowest product with the learned potential PET-MAD and D3(BJ), 2 runs (151 atoms): 369 to 656 s each on 16 vCPUs (AMD EPYC, Intel Xeon).", "search for the step's paths with the learned potential PET-MAD and D3(BJ) (151 atoms): 5,938 s on 16 vCPUs (AMD EPYC).", "starts for a second search with the learned potential PET-MAD and D3(BJ) (151 atoms): 536 s on 8 vCPUs (AMD EPYC).", "searches for saddles and their ends with a learned potential, and not DFT (151 atoms): 84 s on one shared H100.", "single points on a second search's paths with the learned potential PET-MAD and D3(BJ) (151 atoms): 117 s on 4 vCPUs (AMD EPYC).", "first guesses at the step's saddles with the learned potential PET-MAD and D3(BJ) (151 atoms): 535 s on 16 vCPUs (AMD EPYC).", "relaxations with a learned potential, and not DFT (151 atoms): 47 s on one shared H100.", "checks of the proposed structures with the learned potential PET-MAD and D3(BJ) (151 atoms): 36 s on 8 vCPUs (AMD EPYC).", "search for adsorbed complexes with the learned potential PET-MAD and D3(BJ) (151 atoms): 1,042 s on 16 vCPUs (AMD EPYC).", "single points of a molecule or a capped cluster in HSE06-D3(BJ), ωB97M-V, r²SCAN+rVV10, in a triple-zeta basis, in PySCF, 8 runs (2 to 16 atoms): 6 to 112 s each on 8 vCPUs (AMD EPYC).", "CCSD(T) of a molecule or a capped cluster in a triple-zeta basis, with MP2 in a quadruple-zeta one, in PySCF, 2 runs (2 to 14 atoms): 8 to 154 s each on 8 vCPUs (AMD EPYC).", "CCSD(T) of a molecule or a capped cluster in a triple-zeta basis, with MP2 in a quadruple-zeta one, in PySCF, 6 runs (16 atoms): 175 to 312 s each on 16 vCPUs (AMD EPYC, Intel Xeon)."]}